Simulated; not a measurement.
{"formula": "Rb3Y3PuSe8", "space_group": "R-3m", "property": "Bader charges", "method": {"name": "r²SCAN+rVV10, with Bader's analysis of the density", "program": "our DFT code", "known_error": "In our tests on over 100 crystals, our DFT code's and VASP's mean charges of an element differed by 0.01 e in the median, and by about 0.3 e at most, in perchlorates, where our DFT code's match a calculation with all the electrons."}, "notes": ["Sites are numbered by element in the order of the structure's list, and are given only where an element's atoms differ by 0.05 e or more.", "A Bader charge is not an oxidation state: in a salt it's usually smaller, and in an alloy it also counts how the atoms share the space.", "Our own script averages the atoms' charges, and gives any maximum of the density on a bond between two like atoms of a non-metal or metalloid to those atoms.", "The values leave out spin–orbit coupling.", "The remaining notes are on the crystal's structure and ground state.", "A partly filled 5f shell has several states in r²SCAN, and a calculation can end in one that is up to 0.1 eV per atom above the lowest, with another gap and another ranking of the magnetic orders.", "r²SCAN puts the filled 5f levels of plutonium too high and the empty ones too low, so the real gap may be much wider than r²SCAN's.", "r²SCAN+rVV10 can choose the wrong magnetic order, or give one to a crystal that really has none."], "caution": "The crystal's structure or ground state is in some doubt; see the notes after the results.", "values": {"mean_charges_e": {"Rb": 0.8, "Y": 1.97, "Pu": 1.84, "Se": -1.27}, "charges_of_unlike_sites_e": {"Se1": -1.38, "Se2": -1.24}, "mean_basin_volumes_Å3": {"Rb": 28.8, "Y": 15.3, "Pu": 20.1, "Se": 39.0}}, "structure": {"cell": {"a": 8.356, "c": 23.88}, "sites": [["Rb", "9d", 0.5, 0, 0.5], ["Y", "9e", 0.5, 0, 0], ["Pu", "3a", 0, 0, 0], ["Se", "6c", 0, 0, 0.2675], ["Se", "18h", 0.1656, 0.8344, 0.064]], "relaxed_in": "r²SCAN+rVV10", "starting_structure": "a calculated one from the Alexandria database"}, "ground_state": {"method": "r²SCAN+rVV10", "program": "our DFT code", "energy_above_hull_meV_per_atom": 33, "magnetic_order": "ferromagnetic", "kind_of_order_is_decided_in_this_method": false}, "notes_on_the_results": {"notes": ["The basins leave out 3% of the cell, where the density is under 0.001 electrons per bohr³.", "The remaining notes are on the crystal's structure and ground state.", "The ground state's moments on plutonium are the spins alone, without the orbital moments that spin–orbit coupling brings. The real moments on plutonium, and their order, may be quite different, or they may vanish.", "The magnetic order is undecided, since the states that were compared may fill their orbitals differently."]}, "run_times": {"this_property": ["Our DFT code, r²SCAN+rVV10 single point with Bader charges (15 atoms, 108 k-points, spin-polarised): 1.7 min on 16 vCPUs (Intel Xeon)."]}}